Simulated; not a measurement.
{"formula": "C20H14Cl2N2", "space_group": "P-1", "property": "refractive index and optical absorption", "method": {"name": "r²SCAN+rVV10 by independent particles, moved to HSE06's gap, without excitons, local fields, phonons or spin–orbit coupling", "program": "dft", "known_error": "In our tests on three crystals of molecules or rare-gas atoms the refractive index was 6 to 9% too high, partly because their relaxed cells are denser than the measured ones."}, "notes": ["Local fields, which are strong in a molecule or a molecular ion, would lower the index most along its bonds, and can halve the birefringence.", "The onsets rest on HSE06's gap, which is too narrow in such crystals, and leave out excitons, which lower a real edge and so take back much of that error, or reverse it. In our two tests, that gap lay 0.3 and 0.4 eV above the measured edge of absorption.", "Coordinates of k are in the reciprocal axes of the conventional cell.", "The remaining notes are on the crystal's structure and ground state.", "In a crystal of molecules, the gap in r²SCAN+rVV10 was typically 35 to 45% narrower than by G₀W₀ in our tests."], "structure": {"cell": {"a": 8.829, "b": 9.599, "c": 10.593, "alpha": 91.15, "beta": 97.53, "gamma": 116.18}, "sites": [["C", "2i", 0.0156, 0.1779, 0.3207], ["C", "2i", 0.078, 0.8805, 0.159], ["C", "2i", 0.0745, 1.0027, 0.2293], ["C", "2i", 0.079, 0.7369, 0.6466], ["C", "2i", 0.1142, 0.6374, 0.7268], ["C", "2i", 0.1252, 0.7464, 0.5247], ["C", "2i", 0.1931, 0.5505, 0.688], ["C", "2i", 0.2073, 0.0971, 0.3279], ["C", "2i", 0.2232, 0.8579, 0.1881], ["C", "2i", 0.203, 0.6595, 0.4844], ["C", "2i", 0.2091, 0.0094, 0.8573], ["C", "2i", 0.2362, 0.5614, 0.5658], ["C", "2i", 0.3249, 0.2033, 0.694], ["C", "2i", 0.3317, 0.1653, 0.8203], ["C", "2i", 0.3522, 0.0728, 0.3555], ["C", "2i", 0.3581, 0.953, 0.2841], ["C", "2i", 0.4185, 0.5843, 0.1212], ["C", "2i", 0.426, 0.5502, 0.2481], ["C", "2i", 0.4461, 0.3428, 0.6597], ["C", "2i", 0.4622, 0.2739, 0.9112], ["H", "2i", 0.0263, 0.1932, 0.9151], ["H", "2i", 0.0956, 0.821, 0.4609], ["H", "2i", 0.2163, 0.4724, 0.7512], ["H", "2i", 0.1873, 0.0197, 0.9554], ["H", "2i", 0.2328, 0.7648, 0.1356], ["H", "2i", 0.2246, 0.1224, 0.6209], ["H", "2i", 0.2352, 0.6666, 0.3888], ["H", "2i", 0.2646, 0.9277, 0.8554], ["H", "2i", 0.2906, 0.4886, 0.5332], ["H", "2i", 0.3202, 0.5029, 0.0475], ["H", "2i", 0.3326, 0.4404, 0.2746], ["H", "2i", 0.4562, 0.1446, 0.4302], ["H", "2i", 0.4383, 0.3659, 0.56], ["H", "2i", 0.4686, 0.9307, 0.3038], ["N", "2i", 0.0456, 0.9417, 0.7744], ["N", "2i", 0.1661, 0.2044, 0.3838], ["Cl", "2i", 0.0476, 0.6115, 0.8759], ["Cl", "2i", 0.4786, 0.2305, 0.0696]], "relaxed_in": "r²SCAN+rVV10", "starting_structure": "a measured one from the Crystallography Open Database"}, "values": {"refractive_index_at_long_wavelengths": 1.83, "electronic_permittivity": 3.34, "refractive_index_at_589_nm": 1.88, "refractive_index_at_589_nm_by_polarisation": {"at 56° from a": 1.77, "at 49° from c": 1.92, "at 45° from c": 1.95}, "birefringence_at_long_wavelengths": 0.154, "birefringence_at_589_nm": 0.179, "abbe_number": 20, "onset_of_direct_absorption_at_1_per_μm_eV": 4.52, "onset_above_band_gap_eV": 0.03, "onset_of_direct_absorption_at_10_per_μm_eV": 4.56, "direct_absorption_at_589_nm_per_μm": 0, "efficiency_of_an_ideal_solar_cell_0.5_μm_thick_by_direct_absorption_percent": 0.0}, "ground_state": {"method": "r²SCAN+rVV10", "program": "dft", "energy_above_hull_meV_per_atom": 263, "magnetic_order": "none"}, "notes_on_the_results": {"notes": ["Every transition is moved up by 0.72 eV, which makes the least direct gap 4.50 eV, as in HSE06. That is also its band gap, to within 0.02 eV.", "The transition across r²SCAN+rVV10's least direct gap, at the zone-boundary point k = (0.5, 0, 0), is forbidden or nearly so: its Kane energy 2|p|²/m is under 0.01 eV. The first transition at that point whose mean Kane energy is 1 eV or more lies 0.07 eV higher. But absorption is strong just above that gap, so the transition across the least direct gap doesn't describe the edge.", "The polarisations' onsets lie close together: their spread, from where one reaches 1 per μm to where all do, is 0.06 eV.", "Up to 12 eV, the mean ε₂, smoothed by 0.1 eV, has peaks of 5.1 at 4.7 eV, 6.9 at 6.0 eV and 1.2 at 8.8 eV.", "The remaining notes are on the crystal's structure and ground state.", "Its volume ends 7% smaller than in the measured structure from which it began. The calculation leaves out thermal and zero-point expansion."]}, "run_times": {"this_property": ["HSE06 single point with band energies (76 atoms, 8 k-points, bands at 5 k-points): 86 s on 32 vCPUs (Intel Xeon).", "r²SCAN+rVV10 single point with independent-particle optics (76 atoms, 24 k-points, 307 bands, k·p interpolation between the k-points): 90 s on 16 vCPUs (Intel Xeon).", "r²SCAN+rVV10 single point with independent-particle optics (76 atoms, 24 k-points, 1 k-point for the optics, 117 empty bands): 80 s on 16 vCPUs (Intel Xeon).", "Together these used 91 vCPU-minutes."]}}